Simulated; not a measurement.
{"formula": "Ag2HgSiTeS3", "space_group": "Cm", "property": "Raman spectrum", "method": {"name": "harmonic modes at Γ, from force constants by displacements in r²SCAN+rVV10, and Born charges and Raman tensors by perturbation theory in r²SCAN, with Placzek's formula for a powder's areas at 532 nm and 300 K, off resonance", "program": "The DFT code, with our own scripts for the modes, their symmetries and their areas", "known_error": "In our tests on 40 insulators, half of 110 measured Raman lines were met within 1.4%, and nine in ten within 7%; the line of largest area was the one that is measured strongest in 8 of 10 crystals (whose spectra we took from memory), and no efficiency was set against a measured one."}, "notes": ["Strongest means of largest area. Widths aren't calculated, and a narrow line may stand taller.", "Only a few kinds of bond are examined in naming a mode's motion, so it may also stretch others.", "Stability away from Γ wasn't calculated.", "The values leave out spin–orbit coupling.", "The remaining notes are on the crystal's structure and ground state.", "r²SCAN+rVV10 puts Cu's and Ag's filled d levels too high, so such a compound's gap is typically 0.6 to 1.1 eV too narrow, and can close."], "caution": "Some of these results are doubtful; see the notes after them.", "values": {"lines_allowed_by_symmetry": 21, "strongest_line_cm-1": 172, "strongest_line_percent_of_area": 22, "strongest_line_efficiency_1e-9_per_cm_per_sr": 2000, "total_efficiency_1e-9_per_cm_per_sr": 9100, "lines": [{"frequency_cm-1": 16, "symmetry": "A″", "area_percent_of_strongest": null, "kinetic_energy_and_motion": "Hg 55%, Ag 31%"}, {"frequency_cm-1": 32, "symmetry": "A′", "area_percent_of_strongest": null, "kinetic_energy_and_motion": "Hg 47%, Ag 37%"}, {"frequency_cm-1": 45, "symmetry": "A″", "area_percent_of_strongest": null, "kinetic_energy_and_motion": "Ag 84%"}, {"frequency_cm-1": 45, "symmetry": "A′", "area_percent_of_strongest": null, "kinetic_energy_and_motion": "Hg 49%, Ag 27%"}, {"frequency_cm-1": 66, "symmetry": "A′", "area_percent_of_strongest": 8, "kinetic_energy_and_motion": "Ag 89%"}, {"frequency_cm-1": 68, "symmetry": "A″", "area_percent_of_strongest": 8, "kinetic_energy_and_motion": "Ag 89%"}, {"frequency_cm-1": 103, "symmetry": "A″", "area_percent_of_strongest": 56, "kinetic_energy_and_motion": "Ag 37%, Te 37%, S 16%"}, {"frequency_cm-1": 107, "symmetry": "A′", "area_percent_of_strongest": 31, "kinetic_energy_and_motion": "Ag 46%, Te 44%"}, {"frequency_cm-1": 139, "symmetry": "A′", "area_percent_of_strongest": 37, "kinetic_energy_and_motion": "Te 40%, Hg 33%"}, {"frequency_cm-1": 149, "symmetry": "A″", "area_percent_of_strongest": 11, "kinetic_energy_and_motion": "S 44%, Te 32%"}, {"frequency_cm-1": 172, "symmetry": "A′", "area_percent_of_strongest": 100, "kinetic_energy_and_motion": "S 40%, Te 28%"}, {"frequency_cm-1": 204, "symmetry": "A″", "area_percent_of_strongest": 8, "kinetic_energy_and_motion": "S 92%; turns SiS₃ groups"}, {"frequency_cm-1": 221, "symmetry": "A′", "area_percent_of_strongest": 64, "kinetic_energy_and_motion": "S 76%; shifts SiS₃ groups"}, {"frequency_cm-1": 229, "symmetry": "A″", "area_percent_of_strongest": 10, "kinetic_energy_and_motion": "S 80%; turns SiS₃ groups"}, {"frequency_cm-1": 248, "symmetry": "A′", "area_percent_of_strongest": 5, "kinetic_energy_and_motion": "S 86%; turns SiS₃ groups"}, {"frequency_cm-1": 266, "symmetry": "A″", "area_percent_of_strongest": 5, "kinetic_energy_and_motion": "S 92%; stretches Ag–S"}, {"frequency_cm-1": 271, "symmetry": "A′", "area_percent_of_strongest": 29, "kinetic_energy_and_motion": "S 89%; bends SiS₃ groups"}, {"frequency_cm-1": 315, "symmetry": "A′", "area_percent_of_strongest": 61, "kinetic_energy_and_motion": "S 56%, Si 38%; bends SiS₃ groups"}, {"frequency_cm-1": 414, "symmetry": "A′", "area_percent_of_strongest": 9, "kinetic_energy_and_motion": "S 56%, Si 43%; stretches Si–S symmetrically"}, {"frequency_cm-1": 476, "symmetry": "A″", "area_percent_of_strongest": 2, "kinetic_energy_and_motion": "Si 61%, S 39%; stretches Si–S antisymmetrically"}, {"frequency_cm-1": 512, "symmetry": "A′", "area_percent_of_strongest": 3, "kinetic_energy_and_motion": "Si 63%, S 37%; stretches Si–S antisymmetrically"}], "optical_modes_by_where_symmetry_allows_them": {"Raman and infrared": "12A′ + 9A″"}, "mean_electronic_permittivity": 7.83}, "structure": {"cell": {"a": 8.231, "b": 7.89, "c": 7.065, "beta": 124.13}, "sites": [["Ag", "4b", 0, 0.2003, 0], ["Hg", "2a", 0.4474, 0, 0.4881], ["Si", "2a", 0.9356, 0, 0.4558], ["Te", "2a", 0.3026, 0, 0.7521], ["S", "2a", 0.8252, 0, 0.6646], ["S", "4b", 0.3562, 0.2822, 0.2413]], "relaxed_in": "r²SCAN+rVV10", "starting_structure": "a calculated one from the Open Quantum Materials Database"}, "ground_state": {"method": "r²SCAN+rVV10", "program": "dft", "energy_above_hull_meV_per_atom": 68, "magnetic_order": "none"}, "notes_on_the_results": {"notes": ["Its lines under 50 cm⁻¹ aren't counted among the strongest, in the shares or in the efficiencies. They lie close to the laser's own line, and their areas go nearly as the inverse square of an unsure frequency. As calculated, and in percent of the strongest line above 50 cm⁻¹, those areas are 106 at 16, 170 at 32, 47 at 45 and 111 at 45 cm⁻¹.", "In the vibration at 172 cm⁻¹, with the largest move of an atom taken as 0.1 Å, the first-order changes of length include −0.07 to +0.11 Å for Ag–S (2.51 to 2.57 Å long, and changing most at 2.57), −0.05 to −0.02 Å for Hg–S (2.62 to 2.66 Å long, and changing most at 2.62) and −0.08 Å for Hg–Te (2.72 Å long).", "For the three strongest lines above 50 cm⁻¹, the sites with at least 15% of the kinetic energy are: Te (28%), S2 (24%) and S1 (16%) in the A′ line at 172 cm⁻¹; S2 (71%) in the A′ line at 221 cm⁻¹; Si (38%), S2 (31%) and S1 (25%) in the A′ line at 315 cm⁻¹. An element's sites are numbered in the structure's order.", "With a least direct gap of only 0.75 eV in r²SCAN+rVV10, the Raman strengths are rough, and in our test a gap of 1.2 eV gave ZnO the wrong strongest line. They grow fast as a gap narrows, so any error in the gap shows in them, and a laser of 2.33 eV that is near the real gap, or above it, gives other strengths, by resonance.", "The lowest frequency is too near zero to tell whether the crystal would distort, since for such a vibration a real one under 20 cm⁻¹ can't be told from an imaginary one.", "Polar modes are given at their transverse frequencies, with only the Raman area that is scattered within about 15 cm⁻¹ of those. Their longitudinal and oblique waves scatter at other frequencies, up to 532 cm⁻¹, and are left out of the lines, the total and the shares."]}, "run_times": {"this_property": ["r²SCAN+rVV10 finite-difference Γ-point phonons with their ground state, 2 runs (8 atoms): 2.5 min (200 k-points) and 10 min (768 k-points) on 16 vCPUs (AMD EPYC).", "r²SCAN DFPT permittivity and Born charges with their ground state (8 atoms, 200 k-points, 600-point k-mesh for the density and further k-points of its own for the field's response): 2.4 min on 16 vCPUs (AMD EPYC).", "r²SCAN DFPT Raman tensors and χ⁽²⁾ with their ground state (8 atoms, 4×4×4 k-mesh, 1,089-point k-mesh for the density and further k-points of its own for the field's response): 13 min on 16 vCPUs (AMD EPYC).", "Together these used 7.5 vCPU-hours."]}}